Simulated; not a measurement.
{"formula": "Mo2NiB2", "space_group": "Immm", "property": "surface energy and work function", "of": {"face": "(1 1 2)", "termination": "B, with Mo at 0.21 Å beneath it as cut"}, "method": {"name": "r²SCAN on a slab", "program": "dft", "known_error": "In our r²SCAN tests, work functions were 0.2 eV too low on average and up to 0.7 (37 faces of 16 crystals), and five elements' mean surface energies within 21% of measurement; compounds' are untested."}, "notes": ["The slab has no spin, so any moment that Ni would take up at the face is left out.", "The surface stress is rough: in our test on one face of a metal, it went from 0.8 to 1.9 N/m with the mesh and the thickness.", "The cut breaks 24.6 Mo–B (2.32 to 2.52 Å), 20.5 Mo–Mo (2.83 to 3.18 Å), 16.4 Mo–Ni (2.65 to 2.67 Å) and 8.2 Ni–B (2.08 Å) bonds per nm², for the two new faces together.", "The slab is bare and stoichiometric. A learned potential (PET-OMat) chose its cut and starting positions, from which r²SCAN relaxed it. A reconstruction may have been missed, and no other thickness was tried."], "structure": {"cell": {"a": 3.178, "b": 4.54, "c": 7.079}, "sites": [["Mo", "4i", 0, 0, 0.3004], ["Ni", "2b", 0, 0.5, 0.5], ["B", "4g", 0, 0.297, 0]], "relaxed_in": "r²SCAN", "starting_structure": "a measured one from the Crystallography Open Database", "slab": {"atoms": 30, "thickness_A": 12.6, "surface_cell": {"a": 4.49, "b": 5.54, "gamma": 102.2}}}, "values": {"surface_energy_J_per_m2": 3.09, "work_function_eV": 4.92, "tensile_surface_stress_averaged_over_directions_N_per_m": 3.9, "outer_atoms_move_out_from_slab_middle_A": {"B": -0.08}}, "ground_state": {"method": "r²SCAN", "program": "dft", "energy_above_hull_meV_per_atom": 0, "magnetic_order": "none"}, "run_times": {"this_property": ["The learned potential PET-OMat, first guess at the structure, which DFT may not use (5 atoms): 8 s on 4 vCPUs (Intel Xeon).", "The learned potential PET-OMat, screening and relaxations of candidate slabs, 3 runs (at most 112 atoms): from 37 s (1 face) to 1.9 min (12 faces) on 16 vCPUs (AMD EPYC), summing to 3.2 min.", "r²SCAN relaxation in a fixed cell, 5 runs (cell with vacuum, 5 steps): from 23 s (20 atoms, 96 k-points) to 68 s (40 atoms, 60 k-points) on 16 vCPUs, summing to 4.2 min.", "r²SCAN single point, 5 runs: from 34 s (10 atoms, 2,023 k-points) to 3.3 min (30 atoms, 130 k-points, cell with vacuum) on 4 vCPUs, summing to 9.4 min.", "r²SCAN single point, 5 runs: from 7 s (5 atoms, 17×17×17 k-mesh) to 48 s (40 atoms, 102 k-points, cell with vacuum) on 16 vCPUs (AMD EPYC), summing to 2.5 min.", "Together these used 3.3 vCPU-hours.", "These runs were for 5 cuts of its faces together."]}}